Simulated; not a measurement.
{"formula": "BaSi2P2", "space_group": "P4_2mc", "property": "piezoelectric response", "method": {"name": "r²SCAN, from the Berry phases and stresses of strained cells, the Born charges and the vibrations at Γ, at 0 K", "program": "dft", "known_error": "In our tests of r²SCAN on three crystals like wurtzite, d₃₃ was 2 to 20% from the measured one, and a soft crystal's coefficients, or those whose electrons' and atoms' parts largely cancel, can be much further off."}, "notes": ["The coefficients are the independent ones of one domain, in Voigt's notation, with x along a and y in the plane of a and b. e is for a held strain, and d for a free crystal. Both change sign in the inverted crystal."], "caution": "Some of these results are doubtful; see the notes after them.", "values": {"largest_longitudinal_e_C_per_m2": 0.05, "largest_longitudinal_d_pC_per_N": 0.5, "largest_shear_d_pC_per_N": 1.1, "size_of_hydrostatic_d_pC_per_N": 0.3, "largest_longitudinal_g_mV_m_per_N": 3.4, "largest_thickness_coupling_k2_percent": 0.0, "largest_shear_thickness_coupling_k2_percent": 0.0, "largest_clamped_film_e31f_C_per_m2": 0.03, "largest_harvesting_figure_GPa": 0.01, "e_C_per_m2": {"e15": -0.05, "e31": -0.01, "e33": -0.03}, "d_pC_per_N": {"d15": -1.1, "d31": 0.0, "d33": -0.3}, "elastic_constants_GPa": {"C11": 128, "C12": 20.9, "C13": 36.6, "C33": 116, "C44": 42.8, "C66": 30.9}}, "structure": {"cell": {"a": 7.509, "c": 8.347}, "sites": [["Ba", "2a", 0, 0, 0], ["Ba", "2c", 0, 0.5, 0.0302], ["Si", "4e", 0.1671, 0.5, 0.6136], ["Si", "4e", 0.3347, 0.5, 0.3704], ["P", "8f", 0.2382, 0.257, 0.7578]], "relaxed_in": "r²SCAN", "starting_structure": "a guess, made by putting other elements into another crystal's structure, and relaxing or resizing it with learned potentials"}, "ground_state": {"method": "r²SCAN", "program": "dft", "energy_above_hull_meV_per_atom": 0, "magnetic_order": "none"}, "notes_on_the_results": {"notes": ["The longitudinal e is largest in size along any direction 46° from c, at −0.05 C/m². Of that, +0.02 comes from the electrons with the atoms held, and −0.07 from the atoms' shifts, to which the vibration at 104 cm⁻¹ (44% Ba, 37% Si and 19% P, by kinetic energy) gives −0.09.", "A plate's most nearly longitudinal thickness vibration has a coupling k² of under 0.1%, however the plate is cut. A shear thickness vibration's k² is under 0.1% in any cut.", "In a film that its substrate holds in the plane, the transverse coefficient e₃₁,f, which is the charge on its faces for a stretch in the plane, is up to 0.03 C/m² in size, with the film's normal along (x, y, z) = (0.80, 0.00, 0.59). The harvesting figure e₃₁,f²/ε is under 0.1 GPa.", "In size, the largest longitudinal d is 0.5 pC/N, along any direction 48° from c. The largest voltage coefficient g of a plate with electrodes on its faces, which is d over the free crystal's permittivity, both along its normal, is 3.4 mV m/N, along any direction 46° from c. The largest shear coefficient of any cut is 1.1 pC/N in size, with the field along any direction normal to c, and the shear in a plane that contains the field. The hydrostatic coefficient, which is the polarisation that an equal pressure on all sides gives, is 0.3 pC/N in size. For a field along the polar axis, in whichever sense gives the larger result, the least of the three principal strain coefficients is 0.0 pC/N. That is no further from zero than its error of 0.8 pC/N, so its sign isn't settled.", "No total e here reaches 0.1 C/m², and two programs' values can differ by 0.02 C/m², so e and the figures that follow from it are rough.", "The remaining notes are on the crystal's structure and ground state.", "At its size, the gap in r²SCAN is typically 20 to 40% too narrow, by our tests, and can be under half the real one."]}, "run_times": {"this_property": ["r²SCAN DFPT Γ-point phonons, permittivity and Born charges with their ground state (20 atoms, 48 k-points, further k-points of its own for the field's response): 1.7 min on 16 vCPUs (AMD EPYC).", "r²SCAN single point with Berry-phase polarisation, 5 runs (20 atoms, 6×6×6 k-mesh): 13 to 25 s each on 16 vCPUs, summing to 99 s.", "Together these used 54 vCPU-minutes."]}}